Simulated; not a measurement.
{"formula": "Tl2BiP2S7", "space_group": "C2/c", "property": "relaxed structure and ground state", "method": {"name": "BLYP", "program": "dft", "in_general": "The crystal is relaxed with density functional theory in a plane-wave PAW code, using BLYP, a GGA functional, with spin. DFT starts from a learned potential's guess (PET-MAD or PET-OMat) where that lies near the starting structure, and from the starting structure too where the guess goes far. A few collinear magnetic orders are tried wherever a moment survives, and the relaxation keeps the starting symmetry unless such an order lowers it. All this is at 0 K, for perfectly ordered crystals, without zero-point energy, spin–orbit coupling, a Hubbard U or long-range dispersion forces.", "caveats": ["Spin–orbit coupling, which is left out, may narrow this gap. In our tests on 266 insulators with bismuth, pooled over methods from PBE and r²SCAN to hybrids and G₀W₀, it took 0.45 eV off the gap in the median, and up to 1.7."]}, "structure": {"cell": {"a": 24.667, "b": 7.082, "c": 20.414, "beta": 118.9}, "sites": [["Tl", "8f", -0.0018, 0.1003, 0.3737], ["Tl", "8f", 0.1751, 0.5125, 0.5296], ["Bi", "8f", 0.1658, 0.4071, 0.7475], ["P", "8f", 0.0498, 0.447, 0.8016], ["P", "8f", 0.1677, 0.0165, 0.1396], ["S", "8f", 0.039, 0.4493, 0.8939], ["S", "8f", 0.0944, 0.2039, 0.7935], ["S", "8f", 0.1106, 0.2144, 0.5923], ["S", "8f", 0.0954, 0.3232, 0.2888], ["S", "8f", 0.1152, 0.26, 0.1101], ["S", "8f", 0.2141, 0.0244, 0.7566], ["S", "8f", 0.2364, 0.0369, 0.107]], "relaxed_in": "BLYP", "starting_structure": "a measured one from the Crystallography Open Database", "before_relaxation": {"space_group": "C2/c", "cell": {"a": 22.964, "b": 6.694, "c": 18.472, "beta": 121.2}, "sites": [["Tl", "8f", 0.011, 0.0234, 0.3864], ["Tl", "8f", 0.1819, 0.4988, 0.5269], ["Bi", "8f", 0.1605, 0.4558, 0.7454], ["P", "8f", 0.0488, 0.4824, 0.8112], ["P", "8f", 0.1624, 0.0021, 0.1348], ["S", "8f", 0.0242, 0.4837, 0.8996], ["S", "8f", 0.0985, 0.2295, 0.8104], ["S", "8f", 0.0986, 0.2356, 0.5827], ["S", "8f", 0.1015, 0.2754, 0.3088], ["S", "8f", 0.1048, 0.252, 0.0982], ["S", "8f", 0.2168, 0.0349, 0.7642], ["S", "8f", 0.2305, 0.0085, 0.0931]]}}, "values": {"volume_Å3_per_atom": 32.52, "density_g_per_cm3": 3.85, "formation_energy_eV_per_atom": -0.388, "band_gap_eV": 2.11, "least_direct_gap_eV": 2.11, "magnetic_order": "none"}, "measured": ["Measured at 175 K: a = 22.964 Å, b = 6.694 Å, c = 18.472 Å and β = 121.20° (McGuire et al., Chemistry of Materials, 2005; COD 4000519). The relaxed volume is 28.5% larger. In the measured cell, the relaxed fractional coordinates put the farthest atom 0.58 Å from its measured place. One Bi atom's 7 nearest S in the measured crystal lie at a mean of 2.91 Å, and in the relaxed one the same atoms lie at a mean of 3.01 Å. Either the calculation or the measurement may be at fault, since published coordinates are often much less sure than the cell."], "notes_on_the_results": {"notes": ["Relaxed Tl₂BiP₂S₇: space group C2/c, 48 atoms in the primitive cell, 32.52 Å³ per atom, 3.85 g/cm³", "Neighbours: Tl1 has 8 S at 3.18 to 4.04 Å [1 more S at 4.09 Å]. Tl2 has 4 S at 3.14 to 3.56 Å [TlS₄, all to one side, with angles of 61 to 126°; 1 more S at 3.87 Å]. Bi has 7 S at 2.77 to 3.41 Å. P1 has 3 S (1 at 2.03, 1 at 2.07 and 1 at 2.09 Å) and 1 P at 2.34 Å. P2 has 4 S at 2.06 to 2.11 Å. S1 has 1 P at 2.03 Å and 2 Tl at 3.17 and 3.31 Å. S2, S4 and S7 have 1 P at 2.07 to 2.10 Å, 1 Bi at 2.77 to 2.96 Å (P–S–Bi 88 to 95°) and 1 Tl at 3.38 to 3.74 Å. S3 has 1 P at 2.07 Å, 1 Bi at 3.10 Å and 2 Tl at 3.26 and 3.80 Å. S5 has 1 P at 2.06 Å, 2 Tl at 3.14 and 3.18 Å and 1 Bi at 3.41 Å. S6 has 1 P at 2.11 Å and 2 Bi at 2.93 and 3.12 Å. The shortest Bi–P distance is 3.54 Å and Tl–P 3.98 Å.", "DFT ends in this structure both from the starting structure and from a learned potential's guess.", "Formation energy: −0.388 eV per atom, from hcp Tl (space group P6_3/mmc), rhombohedral Bi (space group R-3m), black P (space group Cmce; measured enthalpies usually start from red P or else from white P, which lies higher) and orthorhombic S₈ (space group Fddd).", "Magnetism: no moments survive from a start with parallel spins.", "Band gap (BLYP): 2.11 eV, direct, at a point near k = (0.36, 0, 0.13). The valence bands are as high at Γ, to within 0.01 eV. Spin–orbit coupling, which is left out, may narrow this gap. In our tests on 266 insulators with bismuth, pooled over methods from PBE and r²SCAN to hybrids and G₀W₀, it took 0.45 eV off the gap in the median, and up to 1.7. Here k is in the reciprocal axes of the conventional cell."]}, "run_times": {"this_calculation": ["The learned potential PET-MAD, first guess at the structure, which DFT may not use (48 atoms): 35 s on 4 vCPUs (AMD EPYC).", "BLYP single point, 2 runs (48 atoms, 10 k-points, spin-polarised): 12 to 26 s each on 16 vCPUs.", "BLYP relaxation, 5 runs (48 atoms): from 8 s (5 k-points, 2 steps) to 51 s (10 k-points, 12 steps) on 16 vCPUs, summing to 2.4 min.", "BLYP single point with band energies, 3 runs (48 atoms, 12 k-points): from 13 s (bands at 11 k-points) to 20 s (bands at 27 k-points) on 16 vCPUs (AMD EPYC), summing to 52 s.", "Together these used 64 vCPU-minutes."]}}